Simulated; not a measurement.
{"formula": "SnTe2Se6", "space_group": "C2/m", "property": "Mössbauer parameters", "of": {"nucleus": "119Sn"}, "method": {"name": "r²SCAN+rVV10", "program": "dft", "known_error": "In our tests its isomer shifts missed 27 measured ones by 0.12 mm/s on average, and its splittings were typically a quarter off, and too large for tin(II)."}, "notes": ["The parameters are for atoms at rest. Velocities are for the γ ray of 23.87 keV. The splitting has the sign of eQVzz, for the excited level's tabulated quadrupole moment Q of −132 mb (Stone, IAEA, INDC(NDS)-0833, 2021).", "The isomer shift is against CaSnO₃ or SnO₂, from the density at the nucleus by a straight line that is fitted to the measured shifts of 27 sites. How well it ranks similar crystals hasn't been tested.", "Spin–orbit coupling is left out, which can move the gradients at and beside Sn and Te. In our tests it moved some heavy elements' by next to nothing, and Bi's in Bi₂Se₃ by over half."], "caution": "The crystal's structure or ground state is in some doubt; see the notes after the results.", "structure": {"cell": {"a": 16.757, "b": 3.902, "c": 7.707, "beta": 102.26}, "sites": [["Sn", "2a", 0, 0, 0], ["Te", "4i", 0.3341, 0, 0.6674], ["Se", "4i", 0.1657, 0, 0.0696], ["Se", "4i", 0.1604, 0, 0.5912], ["Se", "4i", 0.504, 0, 0.7532]], "relaxed_in": "r²SCAN+rVV10", "starting_structure": "a calculated one from the Alexandria database"}, "values": {"sites": {"Sn": {"isomer_shift_mm_per_s": 1.44, "quadrupole_splitting_mm_per_s": 0.13, "Vzz_1e21_V_per_m2": -1.47, "asymmetry": 0.47, "Vzz_axis": "towards a neighbouring Se"}}}, "ground_state": {"method": "r²SCAN+rVV10", "program": "dft", "energy_above_hull_meV_per_atom": 14, "magnetic_order": "none"}, "notes_on_the_results": {"notes": ["By Löwdin's projections, Sn's valence shell holds 1.29 s and 2.09 p electrons, of which the p orbital along the axis of Vzz holds 0.70 electrons, and the two across it 0.69 each on average. These counts move charge from anions to cations, so they compare only between sites with like neighbours, and to about 0.03 electron. In our tests an imbalance of under 0.2 electron followed the gradient poorly. In a few test crystals an s electron was worth about +3.6 mm/s of shift, and a p electron −0.4.", "The remaining notes are on the crystal's structure and ground state.", "In r²SCAN+rVV10, a gap as narrow as this crystal's is often half the real one, or less."]}, "run_times": {"this_property": ["r²SCAN+rVV10 single point with electric field gradients (9 atoms, 160 k-points): 37 s on 4 vCPUs (AMD EPYC).", "r²SCAN+rVV10 single point (9 atoms, 160 k-points): 49 s on 4 vCPUs (AMD EPYC).", "Together these used 5.7 vCPU-minutes."]}}